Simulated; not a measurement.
{"formula": "YFe3Si2", "space_group": "P6_3/mmc", "property": "optical response and colour of a metal", "method": {"name": "r²SCAN", "program": "dft", "known_error": "In our tests on 21 metals, its reflectance near 633 nm missed the measured one by 4 percentage points in the median, but by 19 to 28 in copper, TiN and AuAl₂, and in an earlier test by 38 in VN."}, "notes": ["The spectrum is that of independent particles, without local fields or spin–orbit coupling. The free electrons' damping isn't calculated, but taken as 0.1 eV. The transitions between bands are smeared by 0.1 eV, and their lifetimes, which would smooth peaks and dips, are left out.", "A reflectance is a flat surface's at normal incidence, and the colour is that of its mirror reflection in daylight. They and ε are means over polarisations. The film is free-standing and has that mean ε, and the sunlight is AM1.5G. The sphere is far smaller than the wavelength, and a value for a range is a mean over photon energy.", "These are the figures of the magnetic order that is given, and can change much with that order. The plasma energy and colour can be far off if the moments are false.", "The lowest plasmon is taken as the first energy at which ε₁ rises through zero with an ε₂ under 2, or under 5 if that zero is sharp. The strongest peak of energy loss can lie far higher. Over 8 eV ε₁ often grazes zero, so the plasmon can be many eV wide, and another zero could have counted. Its energy hasn't been tested against measurement.", "The remaining notes are on the crystal's structure and ground state.", "r²SCAN can give a metal moments that are too large, or that the real one lacks, and can choose the wrong order."], "structure": {"cell": {"a": 3.954, "c": 13.267}, "sites": [["Y", "2b", 0, 0, 0.25], ["Fe", "2a", 0, 0, 0], ["Fe", "4f", "1/3", "2/3", 0.0703], ["Si", "4f", "1/3", "2/3", 0.6059]], "relaxed_in": "r²SCAN", "starting_structure": "a calculated one from the Alexandria database"}, "values": {"unscreened_plasma_energy_of_free_electrons_eV": 4.04, "least_unscreened_plasma_energy_over_polarisations_eV": 2.78, "polarisation_of_plasmon_and_onset": "across c", "lowest_plasmon_eV": 17.14, "interband_onset_eV": null, "reflectance_percent": {"450 nm": 46, "550 nm": 52, "633 nm": 55, "650 nm": 56}, "permittivity_at_633_nm": {"ε1": -2.1, "ε2": 18}, "interband_ε2": {"0.5 eV": 51, "0.75 eV": 42, "1 eV": 33, "1.25 eV": 21, "1.5 eV": 20, "2 eV": 18, "3 eV": 12, "5 eV": 6.9}, "plasmonic_quality_−ε1/ε2_at_633_nm": 0.11, "colour_CIELAB": {"L*": 77, "a*": 2, "b*": 6, "C*": 7}, "sunlight_absorbed_by_an_opaque_piece_percent": 44, "daylight_through_a_10_nm_film_percent": 29, "width_of_hyperbolic_range_eV": 0.0, "absorption_of_a_small_sphere_in_water_um2_per_um3": {"400 to 700 nm": 18, "700 to 1350 nm": 6.0}, "mean_interband_ε2_from_800_to_2500_nm": 32}, "ground_state": {"method": "r²SCAN", "program": "dft", "energy_above_hull_meV_per_atom": 0, "magnetic_order": "ferromagnetic"}, "notes_on_the_results": {"notes": ["The free electrons' plasma energy is 4.04 eV (4.5 across c and 2.8 along c). The plasmon is given for light polarised across c, where the crystal conducts best. That polarisation's ε₁ first rises through zero at 1.54 eV, but with an ε₂ of 23 that is too damped to count as a plasmon. The lowest zero that is sharp, or has little loss, is the plasmon at 17.14 eV.", "For light polarised across c, the ε₂ of the transitions between bands is already over 1 at 0.3 eV, the lowest energy that is looked at, so no onset is given. A clear window, in which it stays under 1 just above the plasmon, is looked for only where the plasmon lies under 5 eV.", "At 633 nm, by axis, ε is −5.0 + 18i across c and 3.7 + 19i along c. Depending on the polarisation, it reflects 58% across c and 50% along c, a contrast of 8 points.", "The absorption of a small sphere of it in water has no strong, clear peak between 0.5 and 5 eV, but rises to 53 μm² per μm³ by 5 eV. The sphere's plasmon needs ε₁ near −3.5 and a small ε₂.", "From 1.65 eV to 2.66 eV, ε₁ is negative for one polarisation and positive for another, and that is the widest of several such stretches. But to count as hyperbolic it has to be larger in size than ε₂ in both, and no such range is 0.05 eV wide. Within that stretch it comes nearest at 1.81 eV, where ε is −6.7 + 22i across c and 5.7 + 19i along c."]}, "run_times": {"this_property": ["r²SCAN single point with independent-particle optics (12 atoms, 676 k-points, 171 bands, k·p interpolation between the k-points, spin-polarised): 1.8 min on 16 vCPUs (AMD EPYC)."]}}